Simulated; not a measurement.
{"formula": "Sr2RhAgN", "space_group": "P4/mmm", "property": "optical response and colour of a metal", "method": {"name": "r²SCAN", "program": "dft", "known_error": "In our tests on 21 metals, its reflectance near 633 nm missed the measured one by 4 percentage points in the median, but by 19 to 28 in copper, TiN and AuAl₂, and in an earlier test by 38 in VN."}, "notes": ["The spectrum is that of independent particles, without local fields or spin–orbit coupling. The free electrons' damping isn't calculated, but taken as 0.1 eV. The transitions between bands are smeared by 0.1 eV, and their lifetimes, which would smooth peaks and dips, are left out.", "A reflectance is a flat surface's at normal incidence, and the colour is that of its mirror reflection in daylight. They and ε are means over polarisations. The film is free-standing and has that mean ε, and the sunlight is AM1.5G. The sphere is far smaller than the wavelength, and a value for a range is a mean over photon energy.", "r²SCAN puts the filled d bands of Ag too high, so any transitions from them begin too low, in a true metal by some tenths of an eV.", "The lowest plasmon is taken as the first energy at which ε₁ rises through zero with an ε₂ under 2, or under 5 if that zero is sharp. The strongest peak of energy loss can lie far higher. Over 8 eV ε₁ often grazes zero, so the plasmon can be many eV wide, and another zero could have counted. Its energy hasn't been tested against measurement."], "values": {"unscreened_plasma_energy_of_free_electrons_eV": 4.5, "least_unscreened_plasma_energy_over_polarisations_eV": 2.84, "polarisation_of_plasmon_and_onset": "along c", "lowest_plasmon_eV": 9.78, "interband_onset_eV": null, "reflectance_percent": {"450 nm": 50, "550 nm": 52, "633 nm": 55, "650 nm": 55}, "permittivity_at_633_nm": {"ε1": -2.0, "ε2": 11}, "interband_ε2": {"0.5 eV": 4.6, "0.75 eV": 2.7, "1 eV": 6.0, "1.25 eV": 14, "1.5 eV": 19, "2 eV": 11, "3 eV": 6.8, "5 eV": 2.8}, "plasmonic_quality_−ε1/ε2_at_633_nm": 0.18, "colour_CIELAB": {"L*": 78, "a*": 0, "b*": 3, "C*": 3}, "sunlight_absorbed_by_an_opaque_piece_percent": 47, "daylight_through_a_10_nm_film_percent": 38, "width_of_hyperbolic_range_eV": 0.33, "absorption_of_a_small_sphere_in_water_um2_per_um3": {"400 to 700 nm": 27, "700 to 1350 nm": 4.9}, "mean_interband_ε2_from_800_to_2500_nm": 9.1}, "structure": {"cell": {"a": 5.413, "c": 3.795}, "sites": [["Sr", "2e", 0, 0.5, 0.5], ["Rh", "1a", 0, 0, 0], ["Ag", "1c", 0.5, 0.5, 0], ["N", "1b", 0, 0, 0.5]], "relaxed_in": "r²SCAN", "starting_structure": "a calculated one from the Open Quantum Materials Database"}, "ground_state": {"method": "r²SCAN", "program": "dft", "energy_above_hull_meV_per_atom": 0, "magnetic_order": "none"}, "notes_on_the_results": {"notes": ["The free electrons' plasma energy is 4.50 eV (2.8 across c and 6.7 along c). The plasmon is given for light polarised along c, where the crystal conducts best. That polarisation's ε₁ first rises through zero at 4.56 eV, but with an ε₂ of 2.9 that is too damped to count as a plasmon. With such a loss a zero counts only if its width is under a fifth of its energy, and this one's width is 2.28 eV. The lowest zero that is sharp, or has little loss, is the plasmon at 9.78 eV.", "Up to 8 eV, the mean ε₂ of the transitions between bands has a local peak of 19 at 1.4 eV. For light polarised along c, the ε₂ of the transitions between bands is already over 1 at 0.3 eV, the lowest energy that is looked at, so no onset is given. A clear window, in which it stays under 1 just above the plasmon, is looked for only where the plasmon lies under 5 eV.", "At 633 nm, by axis, ε is 3.5 + 13i across c and −13 + 7.0i along c. Depending on the polarisation, it reflects 43% across c and 79% along c, a contrast of 36 points.", "Between 0.5 and 5 eV, a small sphere of it in water absorbs with its most prominent peak at 4.04 eV, where its cross-section for each volume is 80 μm² per μm³ and ε is −1.9 + 3.5i for the polarisation that absorbs most. The sphere's plasmon needs ε₁ near −3.5 and a small ε₂.", "From 0.86 eV to 1.19 eV the crystal is hyperbolic: ε₁ is negative for one polarisation and positive for another, and in both larger in size than ε₂. The loss matters least at 0.94 eV, where ε is 7.5 + 3.5i across c and −31 + 15i along c. Its lower end is set by the positive ε₁, and just beyond it ε is 3.6 + 3.9i across c. Its upper end is set by the negative ε₁, and just beyond it ε is −16 + 16i along c."]}, "run_times": {"this_property": ["r²SCAN single point with independent-particle optics (5 atoms, 512 k-points, 47 empty bands, k·p interpolation between the k-points): 15 min on 4 vCPUs (AMD EPYC)."]}}